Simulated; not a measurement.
{"formula": "La4GeSbS2", "space_group": "P2/m", "property": "plasma frequency and Fermi velocity", "method": {"name": "r²SCAN+rVV10", "program": "The DFT code and BoltzTraP2 26.3.1", "known_error": "In our tests on 28 metals, its plasma frequencies missed the measured ones by 13% in the median and were mostly too high, most of all in the magnets Fe and FeSn, at 1.7 and 2.6 times the measured."}, "notes": ["BoltzTraP2 interpolated the bands from 660 irreducible k-points. The sums over the Fermi surface are at 300 K, without spin–orbit coupling. The plasma frequency is Drude's, unscreened. All electrons are taken to have one mean free path λ, which isn't calculated. Correlations that make electrons heavier are left out."], "structure": {"cell": {"a": 7.451, "b": 4.368, "c": 7.599, "beta": 109.75}, "sites": [["La", "2m", 0.2604, 0, 0.7632], ["La", "2n", 0.2548, 0.5, 0.2432], ["Ge", "1a", 0, 0, 0], ["Sb", "1f", 0, 0.5, 0.5], ["S", "1e", 0.5, 0.5, 0], ["S", "1g", 0.5, 0, 0.5]], "relaxed_in": "r²SCAN+rVV10", "starting_structure": "a calculated one from the Alexandria database"}, "values": {"plasma_frequency_eV": 3.16, "rms_fermi_velocity_1e5_m_per_s": 6.21, "resistivity_times_mean_free_path_1e-16_ohm_m2": 30.7, "lowest_plasma_frequency_eV": 3.07, "highest_plasma_frequency_eV": 3.23, "resistivity_times_mean_free_path_along_best_axis_1e-16_ohm_m2": 29.3, "resistivity_times_mean_free_path_along_worst_axis_1e-16_ohm_m2": 32.2}, "ground_state": {"method": "r²SCAN+rVV10", "program": "dft", "energy_above_hull_meV_per_atom": 51, "magnetic_order": "none"}, "notes_on_the_results": {"notes": ["The plasma frequency is 3.23 eV along b, 3.17 at 9° from the normal to the bc plane and 3.07 at 9° from c, with a root mean square of 3.16. On their own k-mesh, these sums have 0.29 states per eV and atom at the Fermi level.", "The resistivity times λ is 29.3 × 10⁻¹⁶ Ω m² along b, 30.9 at 6° from [101] and 32.2 at 5° from [10−1], with a harmonic mean of 30.7."]}, "run_times": {"this_property": ["r²SCAN+rVV10 single point with band energies, 5 runs (8 atoms, 210 k-points): from 12 s (bands at 100 k-points) to 25 s (bands at 660 k-points) on 16 vCPUs (AMD EPYC), summing to 81 s.", "BoltzTraP2, band interpolation and Boltzmann transport, 3 runs (8 atoms): from 3 s (3 bands, 100 irreducible k-points) to 4 s (3 bands, 660 irreducible k-points) on 4 vCPUs (AMD EPYC), summing to 10 s.", "Together these used 22 vCPU-minutes."]}}